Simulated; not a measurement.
{"formula": "Ta8Nb3W2", "space_group": "P-1", "property": "orbital make-up of the electronic states", "method": {"name": "r²SCAN, with Löwdin's projections of the states", "program": "our DFT code", "known_error": "In our tests on 61 crystals, our DFT code and VASP agreed within 0.05 eV on a centre and 1 point on a share nine times in ten, but another choice of orbitals often changes a share by 10 to 60% of itself, and typically moves a centre by 0.1 eV, or by 0.3 for an early metal's d and 0.7 for a metal's p."}, "notes": ["Our DFT code projects the states on free atoms' orbitals, made orthogonal by Löwdin's method, and our own script averages over energy, so counts and shares are approximate.", "A shell's centre is the mean energy of the middle 80% of its filled states, over all its element's atoms, and its marks are the means around their 10% and 90% points. Its count includes its share of the bonds, so a formally empty shell has one too.", "Energies are from the Fermi level, and states are counted down to −17 eV. A shell may have gaps between its marks, so its centre is a mean and needn't be a level. Weight in a distant band can pull a mark far out, and the centre too.", "Densities of states are of both spins, and are converged to about 5%, except beside narrow peaks and in dips. Those at the Fermi level are averaged over about 0.1 eV, so beside a steep edge they take in its tail.", "The rest of the states lies in shells that aren't named, such as most elements' outer s, or in no orbital, as between the atoms. Most metals' empty p shells aren't projected on, so their neighbours' counts and shares take in part of that weight.", "These states are calculated without spin–orbit coupling, which would split Ta 5d and W 5d."], "values": {"filled_shells": {"Ta 5d": {"electrons_per_atom": 4.0, "centre_eV": -1.87, "lower_mark_eV": -3.9, "upper_mark_eV": -0.4}, "Nb 4d": {"electrons_per_atom": 4.4, "centre_eV": -1.65, "lower_mark_eV": -3.7, "upper_mark_eV": -0.4}, "W 5d": {"electrons_per_atom": 5.0, "centre_eV": -2.09, "lower_mark_eV": -4.0, "upper_mark_eV": -0.5}}, "states_at_the_fermi_level_per_eV_per_atom": 1.04, "mean_states_per_eV_per_atom_in_ranges_from_the_fermi_level": {"−1.5 to 0 eV": 1.34, "−0.3 to 0 eV": 1.2, "0 to 0.3 eV": 0.93, "0 to 1.5 eV": 0.54}, "shares_at_the_fermi_level_percent": {"Ta 5d": 55, "Nb 4d": 21, "W 5d": 9, "the rest": 15}, "states_at_the_fermi_level_per_eV_per_atom_of_its_element": {"Ta 5d": 0.93, "Nb 4d": 0.94, "W 5d": 0.63}}, "structure": {"cell": {"a": 5.439, "b": 5.446, "c": 8.03, "alpha": 104.19, "beta": 89.77, "gamma": 95.6}, "sites": [["Ta", "2i", 0.0698, 0.8527, 0.3137], ["Ta", "2i", 0.165, 0.6825, 0.6128], ["Ta", "2i", 0.3161, 0.3869, 0.2377], ["Ta", "2i", 0.4565, 0.0868, 0.8448], ["Nb", "1a", 0, 0, 0], ["Nb", "2i", 0.2244, 0.5442, 0.9255], ["W", "2i", 0.3868, 0.2241, 0.5369]], "relaxed_in": "r²SCAN", "starting_structure": "a calculated one from the Alexandria database"}, "ground_state": {"method": "r²SCAN", "program": "our DFT code", "energy_above_hull_meV_per_atom": 5, "magnetic_order": "none"}, "notes_on_the_results": {"notes": ["Within 1.5 eV of the Fermi level the density of states, per eV and atom and averaged over about 0.1 eV, is highest (1.58) at −0.55 eV. It stays above half of that from −2.03 to +0.33 eV, which reaches beyond those 1.5 eV. Within 1.5 eV of the Fermi level it is lowest (0.33) at +1.45 eV."]}, "run_times": {"this_property": ["Our DFT code, r²SCAN single point with density of states (13 atoms, 245 k-points, 1,404-point k-mesh for the density of states): 88 s on 16 vCPUs (AMD EPYC)."]}}